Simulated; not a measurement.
{"formula": "Ca2Au2In3Ga", "space_group": "Cm", "property": "plasma frequency and Fermi velocity", "method": {"name": "r²SCAN", "program": "The DFT code and BoltzTraP2 26.3.1", "known_error": "In our tests on 28 metals, its plasma frequencies missed the measured ones by 13% in the median and were mostly too high, most of all in the magnets Fe and FeSn, at 1.7 and 2.6 times the measured."}, "notes": ["BoltzTraP2 interpolated the bands from 845 irreducible k-points. The sums over the Fermi surface are at 300 K, without spin–orbit coupling. The plasma frequency is Drude's, unscreened. All electrons are taken to have one mean free path λ, which isn't calculated. Correlations that make electrons heavier are left out."], "structure": {"cell": {"a": 10.72, "b": 4.567, "c": 7.394, "beta": 91.24}, "sites": [["Ca", "2a", 0, 0, 0], ["Ca", "2a", 0.1595, 0, 0.5246], ["Au", "2a", 0.2828, 0, 0.9828], ["Au", "2a", 0.8667, 0, 0.5164], ["In", "2a", 0.4389, 0, 0.3016], ["In", "2a", 0.4574, 0, 0.703], ["In", "2a", 0.7125, 0, 0.199], ["Ga", "2a", 0.7173, 0, 0.8078]], "relaxed_in": "r²SCAN", "starting_structure": "a calculated one from the Open Quantum Materials Database"}, "values": {"plasma_frequency_eV": 4.39, "rms_fermi_velocity_1e5_m_per_s": 7.8, "resistivity_times_mean_free_path_1e-16_ohm_m2": 21.4, "lowest_plasma_frequency_eV": 3.71, "highest_plasma_frequency_eV": 5.13, "resistivity_times_mean_free_path_along_best_axis_1e-16_ohm_m2": 16.1, "resistivity_times_mean_free_path_along_worst_axis_1e-16_ohm_m2": 29.6}, "ground_state": {"method": "r²SCAN", "program": "dft", "energy_above_hull_meV_per_atom": 9, "magnetic_order": "none"}, "notes_on_the_results": {"notes": ["The plasma frequency is 5.13 eV along b, 4.21 at 2° from a and 3.71 at 2° from the normal to the ab plane, with a root mean square of 4.39. On their own k-mesh, these sums have 0.27 states per eV and atom at the Fermi level.", "The resistivity times λ is 16.1 × 10⁻¹⁶ Ω m² along b, 22.5 at 2° from a and 29.6 at 2° from the normal to the ab plane, with a harmonic mean of 21.4."]}, "run_times": {"this_property": ["r²SCAN single point with band energies, 5 runs (8 atoms, 240 k-points): from 15 s (bands at 121 k-points) to 34 s (bands at 845 k-points) on 16 vCPUs (AMD EPYC), summing to 2.2 min.", "BoltzTraP2, band interpolation and Boltzmann transport, 3 runs (8 atoms, 5 bands): from 8 s (121 irreducible k-points) to 10 s (845 irreducible k-points) on 4 vCPUs (Intel Xeon), summing to 28 s.", "Together these used 37 vCPU-minutes."]}}